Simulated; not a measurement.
{"formula": "YAg2Al3", "space_group": "P6/mmm", "property": "relaxed structure and formation energy", "method": {"name": "r²SCAN", "program": "dft", "known_error": "On alloys and other crystals with few anions or none in our tests, it missed measured formation enthalpies by 0.05 eV per atom and volumes by 1.5% on average. Its competing phases and elements may have used any of our builds. Put on one zero, their energies agreed within 0.13 meV per atom in nine of ten, but about one magnetic run in fifty ended in another state."}, "notes": ["A learned potential took the relaxation's first steps, and DFT finished it. No distortion of lower symmetry was looked for, except any that an order of spins or orbitals brings, so the crystal may be unstable against one.", "The hull is built from a list of measured and predicted phases of these elements, in the same method. Most of those were relaxed by a learned potential and then loosely by DFT, which in a few left the potential's cell as it was.", "In our tests the cohesive energies of 22 transition metals missed by 0.4 eV per atom on average, and a compound carries its elements' errors in proportion.", "The states at the Fermi level are averaged over about 0.1 eV.", "The formation energy is relative to hcp Y (ferromagnetic in r²SCAN, unlike the real metal; the moments lower that metal by about 40 meV per Y atom), fcc Ag and fcc Al.", "Our list of phases has no other structure of this formula, so none was compared."], "values": {"formation_energy_eV_per_atom": -0.36, "energy_above_hull_meV_per_atom": 0, "cohesive_energy_eV_per_atom": 3.8, "band_gap_eV": 0.0, "states_at_fermi_level_per_eV_per_atom": 0.24, "unenhanced_sommerfeld_coefficient_mJ_per_K2_per_mol_of_atoms": 0.56, "density_g_per_cm3": 5.72, "volume_Å3_per_atom": 18.64, "magnetic_order": "none", "dimensions_of_bonding": 3, "is_polar": false, "nearest_neighbours_Å": {"Ag–Al": 2.68, "Y–Ag": 3.15}, "neighbours": {"Y": "6 Ag at 3.15 Å and 12 Al at 3.49 Å", "Ag": "6 Al at 2.68 Å, 3 Y at 3.15 Å and 3 Ag at 3.15 Å", "Al": "4 Ag at 2.68 Å, 4 Al at 2.73 Å and 4 Y at 3.49 Å [icosahedron]"}, "lowest_mixture_of_other_formulas": [{"formula": "Y3Ag2Al7", "space_group": "R-3m", "share_of_atoms": 0.526, "formation_energy_eV_per_atom": -0.5, "structure_is_by_analogy": true}, {"formula": "YAg7Al5", "space_group": "Imm2", "share_of_atoms": 0.456, "formation_energy_eV_per_atom": -0.209, "structure_is_from": "OQMD"}, {"formula": "Al", "share_of_atoms": 0.018}], "energy_above_that_mixture_meV_per_atom": -1}, "structure": {"cell": {"a": 5.453, "c": 4.343}, "sites": [["Y", "1a", 0, 0, 0], ["Ag", "2c", "1/3", "2/3", 0], ["Al", "3g", 0.5, 0, 0.5]], "relaxed_in": "r²SCAN", "before_relaxation": {"source": "a guess, made by putting other elements into another crystal's structure, and relaxing or resizing it with learned potentials", "space_group": "P6/mmm", "cell": {"a": 5.42, "c": 4.387}, "sites": [["Y", "1a", 0, 0, 0], ["Ag", "2c", "1/3", "2/3", 0], ["Al", "3g", 0.5, 0, 0.5]]}}, "notes_on_the_results": {"notes": ["The relaxed crystal is itself among the listed phases, one built by analogy with a form of TbCu₂Al₃.", "No lower state came from starting with parallel or opposed spins.", "Its electrons could fill whole bands, but these overlap the next by at least 1.89 eV."]}, "run_times": {"relaxation_and_ground_state": ["The learned potential PET-MAD, first guess at the structure, which DFT may not use (6 atoms): 21 s on 4 vCPUs (Intel Xeon).", "r²SCAN single point, 8 runs: from 5 s (6 atoms, 392 k-points, light settings) to 14 s (12 atoms, 196 k-points, spin-polarised, light settings) on 4 vCPUs (AMD EPYC), summing to 66 s.", "r²SCAN single point, 2 runs (12 atoms, 192 k-points, spin-polarised, light settings): 10 to 12 s each on 16 vCPUs (AMD EPYC).", "r²SCAN relaxation (6 atoms, 441 k-points, 5 steps): 9 s on 4 vCPUs (AMD EPYC).", "r²SCAN relaxation (6 atoms, 972 k-points, 4 steps): 8 s on 16 vCPUs (AMD EPYC).", "r²SCAN single point with band energies (6 atoms, 441 k-points, bands at 166 k-points): 7 s on 4 vCPUs (AMD EPYC).", "Together these used 15 vCPU-minutes."]}}